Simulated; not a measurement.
{"formula": "AcRhPO", "space_group": "P4/nmm", "property": "magnetic ground state among collinear orders", "method": {"name": "r²SCAN", "program": "dft", "known_error": "On metals with no moment on V to Ni or in an f shell in our tests, it told rightly whether a magnet has a net moment or is an antiferromagnet in 4 of 7, gave moments to 7 of 18 that have no magnetic order, and made weak magnets' moments several times too large."}, "notes": ["The moments are spins alone, and a site's is that within a sphere whose radius is about 0.4 of its atom's shortest bond.", "The values with spin–orbit coupling rest on a further run, with no atom moved and the spins started along c. All the others leave it out.", "The polarisation is averaged over about 0.1 eV.", "The magnetic orders were compared without spin–orbit coupling, which is strong on Rh, and can change which is lowest."], "caution": "Some of these results are doubtful; see the notes after them.", "structure": {"origin_choice": 2, "cell": {"a": 4.117, "c": 8.837}, "sites": [["Ac", "2c", 0.25, 0.25, 0.3503], ["Rh", "2a", 0.75, 0.25, 0], ["P", "2c", 0.25, 0.25, 0.8688], ["O", "2b", 0.75, 0.25, 0.5]], "relaxed_in": "r²SCAN", "starting_structure": "a calculated one from the Alexandria database"}, "values": {"magnetic_order": "ferromagnetic", "kind_of_order_is_decided_in_this_method": false, "net_moment_μB_per_formula_unit": 0.42, "magnetisation_T": 0.065, "site_moments_μB": {"Rh": 0.33, "P": 0.03}, "spin_polarisation_at_fermi_level_percent": 21, "with_spin_orbit": {"sizes_of_spin_moments_μB": {"Rh": 0.28}, "net_spin_moment_μB_per_formula_unit": 0.32}, "without_it_on_the_same_k_points": {"sizes_of_spin_moments_μB": {"Rh": 0.29}, "net_spin_moment_μB_per_formula_unit": 0.32}, "list_of_orders": [{"order": "parallel spins", "energy_meV_per_magnetic_atom": 0}, {"order": "spins opposed in none of the Rh–Rh pairs at 2.91 Å and all at 8.86 Å", "energy_meV_per_magnetic_atom": 0.4}, {"order": "spins opposed in 1/4 of the Rh–Rh pairs at 2.91 Å and none at 8.86 Å (0.2 μB on Rh)", "energy_meV_per_magnetic_atom": 15.2}, {"order": "no moments", "energy_meV_per_magnetic_atom": 22}]}, "ground_state": {"method": "r²SCAN", "program": "dft", "energy_above_hull_meV_per_atom": 0}, "notes_on_the_results": {"notes": ["By their coarse meshes of k-points, the list's energies can be several meV off.", "The magnetic order is undecided, since the lowest states are too close to rank with confidence. One of them has opposed spins and no net moment, and the values are for another. DFT often gives a metal weak moments that the real one lacks, so this one's may not be real.", "No state is clearly lower than this one, of those found from ten collinear starts. The list's distances and energies, per Rh, are from rougher runs with fewer k-points, on the structure relaxed from parallel spins. With the two compared states relaxed and with the full k-points, the best other state lies 0.1 meV per Rh lower. That is so slight that parallel spins are shown by convention."]}}